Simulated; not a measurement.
{"formula": "InVF4", "space_group": "C2/c", "property": "surface energy and band edges", "of": {"face": "(3 1 -1)", "termination": "F, with F at 0.29 Å and F at 0.84 Å beneath it as cut"}, "method": {"name": "r²SCAN+U (U = 1 eV on V) on a slab, with HSE06 for the band edges that are marked so", "program": "dft", "known_error": "Magnets with a gap are untested, and on ten faces of other crystals ionisation energies were on average 0.8 eV too low in r²SCAN and 0.4 eV off in HSE06, and up to 1.7 and 1.1 too low. No slab in those tests had a U."}, "notes": ["The slab was started in the crystal's magnetic order, and no other was tried at the face.", "The moments are sizes, for each element's outermost atoms, however deep those lie. Each is within a sphere whose radius is about 0.4 of its atom's shortest bond, so a change in that bond at the face changes the value by that alone.", "The cut parts a slightly buckled plane of atoms, and a face that ends in the whole plane can have very different values.", "The cut breaks 10.5 In–F (2.47 to 2.72 Å) and 3.5 V–F (2.01 Å) bonds per nm², for the two new faces together.", "The slab is bare and stoichiometric. A learned potential (PET-OMat) chose its cut and starting positions, from which r²SCAN+U relaxed it, with its middle held. A reconstruction may have been missed.", "The remaining notes are on the crystal's structure and ground state.", "In our tests on five chlorides and bromides, the gap in r²SCAN with a U was up to 1.5 eV too narrow. We have tested no fluoride, whose gap may be several eV too narrow.", "r²SCAN+U can choose the wrong magnetic order, or give one to a crystal that really has none."], "caution": "Some of these results are doubtful; see the notes after them.", "values": {"surface_energy_J_per_m2": 0.44, "ionisation_energy_eV": 5.14, "electron_affinity_eV": 4.08, "ionisation_energy_hse06_eV": 5.44, "electron_affinity_hse06_eV": 3.29, "gap_at_face_eV": 1.06, "tensile_surface_stress_averaged_over_directions_N_per_m": 0.0, "outer_atoms_move_out_from_slab_middle_A": {"F": -0.11}, "moment_within_spheres_of_topmost_atoms_μB": {"V": 1.47}, "their_moment_within_spheres_in_the_crystal_μB": {"V": 1.52}}, "structure": {"cell": {"a": 13.287, "b": 5.118, "c": 5.466, "beta": 107.52}, "sites": [["In", "4e", 0, 0.2329, 0.25], ["V", "4c", 0.25, 0.25, 0], ["F", "8f", 0.1106, 0.3847, 0.9284], ["F", "8f", 0.2089, 0.0555, 0.6817]], "relaxed_in": "r²SCAN+U (U = 1 eV on V)", "starting_structure": "a calculated one from the Alexandria database", "slab": {"atoms": 72, "thickness_A": 18.6, "surface_cell": {"a": 7.49, "b": 7.66, "gamma": 84.2}}}, "ground_state": {"method": "r²SCAN+U", "program": "dft", "energy_above_hull_meV_per_atom": 0, "magnetic_order": "antiferromagnetic"}, "notes_on_the_results": {"notes": ["Relaxing moves In atoms by up to 2.1 Å, so the values are of a face that has rearranged, and may no longer end as it was cut.", "In HSE06 the crystal and the slab may have their open shells in different states, so its band edges are less sure.", "In the slab's middle, the orbitals that have a U started from the crystal's own filling. Near its faces they went on from a thinner slab's, which had started from that too. The free atoms were slightly shaken. Some or all of the outer V ions ended in another filling than the crystal's. The outer ions' other fillings weren't searched, and one may lie lower."]}, "run_times": {"this_property": ["The learned potential PET-OMat, first guess at the structure, which DFT may not use (12 atoms): 10 s on 4 vCPUs (Intel Xeon).", "The learned potential PET-OMat, screening and relaxations of candidate slabs, 3 runs (at most 96 atoms): from 94 s (1 face) to 5.4 min (14 faces) on 16 vCPUs, summing to 8.7 min.", "r²SCAN+U relaxation in a fixed cell, 11 runs (spin-polarised): from 24 s (12 atoms, 72 k-points, 5 steps) to 11 min (48 atoms, 9 k-points, cell with vacuum, 11 steps) on 16 vCPUs (Intel Xeon), summing to 51 min.", "r²SCAN+U single point, 3 runs (12 atoms, spin-polarised): from 29 s to 36 s (both of those: 72 k-points) on 4 vCPUs (Intel Xeon), summing to 96 s.", "r²SCAN+U single point, 11 runs (spin-polarised): from 15 s (12 atoms, 176 k-points) to 3.8 min (72 atoms, 16 k-points, cell with vacuum) on 16 vCPUs (Intel Xeon), summing to 20 min.", "r²SCAN+U single point with band energies, 3 runs (spin-polarised, cell with vacuum): from 98 s (36 atoms, 16 k-points, bands at 38 k-points) to 7.1 min (72 atoms, 9 k-points, bands at 20 k-points) on 16 vCPUs, summing to 14 min.", "r²SCAN+U single point with band energies (12 atoms, 48 k-points, bands at 1 k-point, spin-polarised): 30 s on 4 vCPUs (Intel Xeon).", "HSE06 single point with band energies (12 atoms, 48 k-points, bands at 1 k-point, spin-polarised): 57 s on 16 vCPUs (Intel Xeon).", "HSE06 single point, 2 runs (9 k-points, spin-polarised, cell with vacuum): 40 min (24 atoms) and 4.2 h (48 atoms) on 16 vCPUs (Intel Xeon).", "HSE06 single point, unfinished (48 atoms, 4 k-points, spin-polarised, cell with vacuum): 6.3 h on 16 vCPUs (Intel Xeon).", "HSE06 single point, with its SCF unconverged (48 atoms, 9 k-points, spin-polarised, cell with vacuum): 17 min on 16 vCPUs (Intel Xeon).", "Together these used 208 vCPU-hours.", "These runs were for 4 cuts of its faces together."]}}